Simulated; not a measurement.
{"formula": "Cd4As2I3", "space_group": "Pa-3", "property": "the band gap in the modified Becke–Johnson potential, a semilocal stand-in for a hybrid", "method": {"name": "the mBJ potential, starting from the crystal as relaxed in r²SCAN+rVV10", "program": "VASP 6.6.1", "run_in": "mBJ", "in_general": "Tran and Blaha's potential (2009) is made for gaps. It is self-consistent on the ground state's structure and magnetic order, without spin–orbit coupling. In our tests against measured gaps, it erred by 0.2 eV without bias for 29 common s–p semiconductors, where r²SCAN was 0.55 too low. mBJ averaged 0.7 too low for wide-gap insulators, 0.4 for empty d shells and 1.3 for copper(I). Open d shells can be far off. VASP gives the potential and its levels, and our own scripts find the band edges.", "caveats": ["The authors of mBJ fitted its two parameters to the measured band gaps of 23 solids, and this crystal may have been among them."]}, "structure": {"cell": {"a": 13.018}, "sites": [["Cd", "8c", 0.2174, 0.2174, 0.2174], ["Cd", "24d", 0.0003, 0.244, 0.5332], ["As", "8c", 0.1029, 0.1029, 0.1029], ["As", "8c", 0.4465, 0.4465, 0.4465], ["I", "24d", 0.0619, 0.7427, 0.6879]], "relaxed_in": "r²SCAN+rVV10", "starting_structure": "a measured one from the Crystallography Open Database"}, "values": {"band_gap_in_mBJ_in_eV": 2.13, "excess_of_the_least_direct_gap_over_the_band_gap_in_mBJ_in_eV": 0}, "notes_on_the_results": {"notes": ["Band gap in mBJ, by VASP, on the structure that r²SCAN+rVV10 gave: 2.13 eV, direct, at Γ.", "The potential's strength c, which follows from the cell's mean of |∇ρ|/ρ, is 1.24. Becke and Johnson's own potential has c = 1.", "Band gap in r²SCAN+rVV10 itself, by our DFT code in the ground state: 1.82 eV, indirect, from a point near k = (0.33, 0, 0) to Γ. Here k is in the reciprocal axes of the conventional cell."]}, "run_times": {"this_calculation": ["VASP, mBJ ground state and band-edge search (72 atoms, 4 k-points): 2.5 h on 60 vCPUs (AMD EPYC)."]}}